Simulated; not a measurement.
{"formula": "Mg2In3Ga4", "space_group": "P-1", "property": "optical response and colour of a metal", "method": {"name": "r²SCAN", "program": "dft", "known_error": "In our tests on 21 metals, its reflectance near 633 nm missed the measured one by 4 percentage points in the median, but by 19 to 28 in copper, TiN and AuAl₂, and in an earlier test by 38 in VN."}, "notes": ["The spectrum is that of independent particles, without local fields or spin–orbit coupling. The free electrons' damping isn't calculated, but taken as 0.1 eV. The transitions between bands are smeared by 0.1 eV, and their lifetimes, which would smooth peaks and dips, are left out.", "A reflectance is a flat surface's at normal incidence, and the colour is that of its mirror reflection in daylight. They and ε are means over polarisations. The film is free-standing and has that mean ε, and the sunlight is AM1.5G. The sphere is far smaller than the wavelength, and a value for a range is a mean over photon energy.", "The lowest plasmon is taken as the first energy at which ε₁ rises through zero with an ε₂ under 2, or under 5 if that zero is sharp. The strongest peak of energy loss can lie far higher. Over 8 eV ε₁ often grazes zero, so the plasmon can be many eV wide, and another zero could have counted. Its energy hasn't been tested against measurement."], "caution": "The crystal's structure or ground state is in some doubt; see the notes after the results.", "values": {"unscreened_plasma_energy_of_free_electrons_eV": 6.19, "least_unscreened_plasma_energy_over_polarisations_eV": 5.03, "polarisation_of_plasmon_and_onset": "in the direction in which the crystal conducts best", "lowest_plasmon_eV": 12.34, "interband_onset_eV": null, "reflectance_percent": {"450 nm": 82, "550 nm": 82, "633 nm": 81, "650 nm": 81}, "permittivity_at_633_nm": {"ε1": -33, "ε2": 31}, "interband_ε2": {"0.5 eV": 172, "0.75 eV": 111, "1 eV": 75, "1.25 eV": 62, "1.5 eV": 51, "2 eV": 30, "3 eV": 10, "5 eV": 1.9}, "plasmonic_quality_−ε1/ε2_at_633_nm": 1.0, "colour_CIELAB": {"L*": 92, "a*": 0, "b*": 0, "C*": 1}, "sunlight_absorbed_by_an_opaque_piece_percent": 18, "daylight_through_a_10_nm_film_percent": 11, "width_of_hyperbolic_range_eV": 0.0, "absorption_of_a_small_sphere_in_water_um2_per_um3": {"400 to 700 nm": 5.7, "700 to 1350 nm": 1.7}, "mean_interband_ε2_from_800_to_2500_nm": 88}, "structure": {"cell": {"a": 4.63, "b": 6.078, "c": 7.55, "alpha": 96.09, "beta": 101.33, "gamma": 108.64}, "sites": [["Mg", "2i", 0.0966, 0.4118, 0.687], ["In", "1a", 0, 0, 0], ["In", "2i", 0.3724, 1.0005, 0.6806], ["Ga", "2i", 0.2969, 0.54, 0.0857], ["Ga", "2i", 0.2906, 0.2988, 0.3716]], "relaxed_in": "r²SCAN", "starting_structure": "a calculated one from the Alexandria database"}, "ground_state": {"method": "r²SCAN", "program": "dft", "energy_above_hull_meV_per_atom": 85, "magnetic_order": "none"}, "notes_on_the_results": {"notes": ["The free electrons' plasma energy is 6.19 eV (7.1 at 59° from c, 6.3 at 17° from b and 5.0 at 38° from c). The plasmon is given for light polarised in the direction in which the crystal conducts best. With the transitions between bands, the lowest plasmon lies at 12.34 eV, where that polarisation's ε₁ rises through zero and ε₂, with the free electrons' part, is 0.10.", "For light polarised in the direction in which the crystal conducts best, the ε₂ of the transitions between bands is already over 1 at 0.3 eV, the lowest energy that is looked at, so no onset is given. A clear window, in which it stays under 1 just above the plasmon, is looked for only where the plasmon lies under 5 eV.", "At 633 nm, by axis, ε is −40 + 22i at 60° from b, −32 + 33i at 32° from b and −26 + 40i at 33° from c. Depending on the polarisation, the reflectance runs from 76 to 87%, a contrast of 10 points by the unrounded values.", "The absorption of a small sphere of it in water has no strong, clear peak between 0.5 and 5 eV, but rises to 73 μm² per μm³ by 5 eV. The sphere's plasmon needs ε₁ near −3.5 and a small ε₂.", "The remaining notes are on the crystal's structure and ground state.", "The crystal's relaxation moved far from the starting structure.", "Started from a learned potential's guess instead, DFT relaxes the crystal into another form, with space group C2/m and 21.72 Å³ per atom, which is 49 meV per atom lower, and which the energy above the hull doesn't count."]}, "run_times": {"this_property": ["r²SCAN single point with independent-particle optics (9 atoms, 350 k-points, 113 bands, k·p interpolation between the k-points): 55 s on 16 vCPUs (Intel Xeon)."]}}